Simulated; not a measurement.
{"formula": "H", "space_group": "P6_3/mmc", "property": "Bader charges", "method": {"name": "r²SCAN+rVV10, with Bader's analysis of the density", "program": "our DFT code", "known_error": "In our tests on over 100 crystals, our DFT code's and VASP's mean charges of an element differed by 0.01 e in the median, and by about 0.3 e at most, in perchlorates, where our DFT code's match a calculation with all the electrons."}, "notes": ["A Bader charge is not an oxidation state: in a salt it's usually smaller, and in an alloy it also counts how the atoms share the space.", "Our own script averages the atoms' charges, and gives any maximum of the density on a bond between two like atoms of a non-metal or metalloid to those atoms.", "The remaining notes are on the crystal's structure and ground state.", "In a crystal of molecules, the gap in r²SCAN+rVV10 was typically 35 to 45% narrower than by G₀W₀ in our tests."], "structure": {"cell": {"a": 3.393, "c": 5.283}, "sites": [["H", "4f", "1/3", "2/3", 0.1797]], "relaxed_in": "r²SCAN+rVV10", "starting_structure": "a calculated one from the Materials Project"}, "values": {"mean_charges_e": {"H": 0.0}, "mean_basin_volumes_Å3": {"H": 10.7}}, "ground_state": {"method": "r²SCAN+rVV10", "program": "our DFT code", "energy_above_hull_meV_per_atom": 0, "magnetic_order": "none"}, "notes_on_the_results": {"notes": ["The basins leave out 18% of the cell, where the density is under 0.001 electrons per bohr³."]}, "run_times": {"this_property": ["Our DFT code, r²SCAN+rVV10 single point with Bader charges (4 atoms, 847 k-points): 2 s on 4 vCPUs (Intel Xeon)."]}}